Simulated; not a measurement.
{"formula": "AgAu2PS4", "space_group": "I222", "property": "electronic permittivity and Born charges", "method": {"name": "HSE06 perturbation theory, with the ions held, on the structure from r²SCAN+rVV10", "program": "dft", "known_error": "In our tests of HSE06 on 19 crystals without moments, the electronic permittivity was typically 2% from the measured one, and at worst 35% too low."}, "notes": ["The indices and the reflectance, at normal incidence, hold well below the gap and above the vibrations, and the polarisability is by Clausius and Mossotti's relation. A single permittivity is a mean over directions, and the single index and the reflectance follow from the mean electronic permittivity. The principal indices are listed lowest first, and the birefringence is their spread.", "Tensors have x along a and y in the plane of a and b, and a Born tensor is that of the atom at its site's listed position, with a row for each direction of the field.", "The values leave out spin–orbit coupling.", "The remaining notes are on the crystal's structure and ground state.", "r²SCAN+rVV10 puts Cu's and Ag's filled d levels too high, so such a compound's gap is typically 0.6 to 1.1 eV too narrow, and can close.", "With spin–orbit coupling a gap in r²SCAN+rVV10 is usually too narrow, so it needn't be nearer the real one than the gap without."], "caution": "Some of these results are doubtful; see the notes after them.", "structure": {"cell": {"a": 6.026, "b": 6.352, "c": 8.967}, "sites": [["Ag", "2a", 0, 0, 0], ["Au", "4h", 0.5, 0.2561, 0], ["P", "2d", 0, 0.5, 0], ["S", "8k", 0.1847, 0.3118, 0.8558]], "relaxed_in": "r²SCAN+rVV10", "starting_structure": "a calculated one from the Alexandria database"}, "values": {"electronic_permittivity": 6.23, "refractive_index": 2.5, "principal_refractive_indices": [2.261, 2.596, 2.615], "birefringence": 0.353, "reflectance_below_the_gap": 0.183, "electronic_polarisability_Å3_per_formula_unit": 26.0, "electronic_permittivity_tensor": [[6.84, 0, 0], [0, 6.74, 0], [0, 0, 5.11]], "born_charges_e": [{"site": "Ag", "mean": 1.0, "tensor": [[0.77, 0, 0], [0, 1.59, 0], [0, 0, 0.65]]}, {"site": "Au", "mean": 0.54, "tensor": [[0.58, 0, 0.12], [0, 0.59, 0], [0.12, 0, 0.46]]}, {"site": "P", "mean": 2.62, "tensor": [[3.16, 0, 0], [0, 3.21, 0], [0, 0, 1.48]]}, {"site": "S", "mean": -1.18, "tensor": [[-1.27, 0.32, 0.4], [0.3, -1.5, -0.29], [0.17, -0.17, -0.76]]}]}, "ground_state": {"method": "r²SCAN+rVV10", "program": "dft", "energy_above_hull_meV_per_atom": 40, "magnetic_order": "none"}, "notes_on_the_results": {"notes": ["Light that passes straight through the layers has indices of 2.596 and 2.615, which differ by 0.019.", "Where the gap without exact exchange is narrow or closed, as it is here, HSE06's electronic permittivity can be far off.", "The structure's stability wasn't tested in HSE06. In r²SCAN+rVV10 a vibration at Γ is imaginary, at 56i cm⁻¹."]}, "run_times": {"this_property": ["HSE06 single point (8 atoms, 3×3×3 k-mesh): 10 s on 16 vCPUs (AMD EPYC).", "HSE06 DFPT permittivity and Born charges with their ground state (8 atoms, 3×3×3 k-mesh, further k-points of its own for the field's response): 98 s on 16 vCPUs (AMD EPYC).", "Together these used 29 vCPU-minutes."]}}